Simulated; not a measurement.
{"formula": "Y6Co2Au", "space_group": "Immm", "property": "magnetic ground state among collinear orders", "method": {"name": "r²SCAN", "program": "dft", "known_error": "On metals of V to Ni other than oxides and halides in our tests, it told rightly whether a magnet has a net moment or is an antiferromagnet in 82 of 96, made strong magnets' net moments 14% too large on average, and gave moments to 13 of 22 that have no magnetic order. Its competing phases and elements may have used any of our builds. Put on one zero, their energies agreed within 0.13 meV per atom in nine of ten, but about one magnetic run in fifty ended in another state."}, "notes": ["The moments are spins alone, and a site's is that within a sphere whose radius is about 0.4 of its atom's shortest bond.", "A label such as Y1 counts that element's sites, in the structure's order.", "The values with spin–orbit coupling rest on a further run, with no atom moved and the spins started along c. All the others leave it out.", "The polarisation is averaged over about 0.1 eV.", "Moments that are too large can reverse the polarisation's sign, as they do in iron.", "r²SCAN puts the magnetic metals Cr, Fe and Co too low in energy beside many of their compounds, so one that has been made can seem unstable, most of all where that element is among its competing phases.", "In our tests r²SCAN made most magnetic metals' net moments too large, a few by over half. A weak moment can be several times too large, and even a large one may not be real."], "caution": "Some of these results are doubtful; see the notes after them.", "structure": {"cell": {"a": 9.37, "b": 9.673, "c": 9.797}, "sites": [["Y", "8l", 0, 0.2943, 0.2201], ["Y", "8m", 0.2067, 0, 0.1783], ["Y", "8n", 0.2922, 0.316, 0], ["Co", "4g", 0, 0.1156, 0], ["Co", "4i", 0, 0, 0.3892], ["Au", "2b", 0, 0.5, 0.5], ["Au", "2d", 0.5, 0, 0.5]], "relaxed_in": "r²SCAN", "starting_structure": "a calculated one from the Alexandria database"}, "values": {"magnetic_order": "ferrimagnetic", "kind_of_order_is_decided_in_this_method": true, "net_moment_μB_per_formula_unit": 0.38, "magnetisation_T": 0.02, "site_moments_μB": {"Y1": -0.09, "Y2": -0.1, "Y3": -0.11, "Co1": 1.02, "Co2": 1.16}, "spin_polarisation_at_fermi_level_percent": 11, "with_spin_orbit": {"sizes_of_spin_moments_μB": {"Co": {"from": 1.03, "to": 1.16}}, "net_spin_moment_μB_per_formula_unit": 0.39}, "without_it_on_the_same_k_points": {"sizes_of_spin_moments_μB": {"Co": {"from": 1.04, "to": 1.17}}, "net_spin_moment_μB_per_formula_unit": 0.37}, "list_of_orders": [{"order": "parallel spins on Co1 and Co2", "energy_meV_per_magnetic_atom": 0}, {"order": "spins opposed in none of the Co1–Co2 pairs at 3.97 Å and 2/3 at 6.08 Å", "energy_meV_per_magnetic_atom": 4.2}, {"order": "spins opposed in none of the Co1–Co2 pairs at 3.97 Å and 1/3 at 6.08 Å", "energy_meV_per_magnetic_atom": 7.9}, {"order": "spins opposed in all of the Co1–Co2 pairs at 3.97 Å and 1/3 at 6.08 Å", "energy_meV_per_magnetic_atom": 18.2}]}, "ground_state": {"method": "r²SCAN", "program": "dft", "energy_above_hull_meV_per_atom": 40}, "notes_on_the_results": {"notes": ["By their coarse meshes of k-points, the list's energies can be several meV off.", "The sites' moments are largely cancelled by an opposed spin that is spread over the other atoms and between them.", "This is the lowest state found from 20 collinear starts. The list's distances and energies, per Co, are from rougher runs with fewer k-points, on the structure relaxed from parallel spins. With the full k-points, and relaxed only where that promised a gain, the best other state whose large spins aren't parallel lies 5.2 meV per Co higher. The list leaves out further states, from +22 up."]}}